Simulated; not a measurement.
{"formula": "Ni3Pt", "space_group": "Cmcm", "property": "plasma frequency and Fermi velocity", "method": {"name": "r²SCAN", "program": "The DFT code and BoltzTraP2 26.3.1", "known_error": "In our tests on 28 metals, its plasma frequencies missed the measured ones by 13% in the median and were mostly too high, most of all in the magnets Fe and FeSn, at 1.7 and 2.6 times the measured."}, "notes": ["BoltzTraP2 interpolated the bands from 2492 irreducible k-points. The sums over the Fermi surface are at 300 K, without spin–orbit coupling. The plasma frequency is Drude's, unscreened. All electrons are taken to have one mean free path λ, which isn't calculated. Correlations that make electrons heavier are left out.", "These are the figures of the magnetic order that is given, and can change much with that order.", "The remaining notes are on the crystal's structure and ground state.", "r²SCAN can give a metal moments that are too large, or that the real one lacks, and can choose the wrong order."], "values": {"plasma_frequency_eV": 5.31, "rms_fermi_velocity_1e5_m_per_s": 3.49, "resistivity_times_mean_free_path_1e-16_ohm_m2": 7.82, "lowest_plasma_frequency_eV": 5.23, "highest_plasma_frequency_eV": 5.39, "resistivity_times_mean_free_path_along_best_axis_1e-16_ohm_m2": 7.55, "resistivity_times_mean_free_path_along_worst_axis_1e-16_ohm_m2": 8.26, "spin_polarisation_of_current_percent": 32}, "structure": {"cell": {"a": 5.112, "b": 8.814, "c": 4.252}, "sites": [["Ni", "4c", 0, 0.0916, 0.25], ["Ni", "8g", 0.2451, 0.8401, 0.25], ["Pt", "4c", 0, 0.5941, 0.25]], "relaxed_in": "r²SCAN", "starting_structure": "a calculated one from the Alexandria database"}, "ground_state": {"method": "r²SCAN", "program": "dft", "energy_above_hull_meV_per_atom": 76, "magnetic_order": "ferromagnetic"}, "notes_on_the_results": {"notes": ["The plasma frequency is 5.39 eV along b, 5.31 along c and 5.23 along a, with a root mean square of 5.31.", "The resistivity times λ is 7.55 × 10⁻¹⁶ Ω m² along c, 7.68 along a and 8.26 along b, with a harmonic mean of 7.82.", "The mean plasma frequency is 4.32 eV for the majority spin and 3.09 eV for the minority spin, which add in squares. In these sums the two spins have 0.15 and 0.91 states per eV and atom, with root-mean-square velocities of 7.56 and 2.19 × 10⁵ m/s. With one relaxation time, the current's spin polarisation is 32%, in favour of the majority spin.", "The remaining notes are on the crystal's structure and ground state.", "The crystal lies 76 meV per atom above another structure of this formula, one from the Materials Project in space group Pm-3m."]}, "run_times": {"this_property": ["r²SCAN single point with band energies, 13 runs (8 atoms, 1,000 k-points, spin-polarised): from 23 s (bands at 138 k-points) to 38 s (bands at 320 k-points) on 16 vCPUs (AMD EPYC), summing to 6.5 min.", "BoltzTraP2, band interpolation and Boltzmann transport, 4 runs (8 atoms): from 40 s (19 bands, 348 irreducible k-points) to 89 s (21 bands, 2,492 irreducible k-points) on 4 vCPUs (AMD EPYC), summing to 3.7 min.", "Together these used 2.0 vCPU-hours."]}}